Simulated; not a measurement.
{"formula": "CdO", "space_group": "Fm-3m", "property": "the elastic constants, and the bulk, shear and Young's moduli, in a hybrid", "method": {"name": "small strains in a hybrid, starting from the crystal as relaxed in r²SCAN0", "program": "dft", "run_in": "r²SCAN0", "as_run": ["The DFT code strained the relaxed crystal in r²SCAN0. Its stresses aren't corrected for its coarse k-mesh, since r²SCAN's gap is so narrow that a strain may close it."], "in_general": "The crystal is strained slightly along each independent direction, in the hybrid that relaxed it and its own magnetic order. Each cell's atoms are relaxed on a coarse k-mesh, and r²SCAN's change of stress on a fine one corrects for that, except in a magnetic or correlated insulator, or where a strain nearly closes r²SCAN's gap. The moduli are Hill's means at 0 K. The DFT code relaxes the crystal and each strained cell's atoms, and gives the stresses. Our own scripts combine them and fit the constants."}, "caution": "Some of these results are doubtful; see the notes after them.", "structure": {"cell": {"a": 4.674}, "sites": [["Cd", "4a", 0, 0, 0], ["O", "4b", 0.5, 0.5, 0.5]], "relaxed_in": "r²SCAN0", "starting_structure": "a measured one from the Crystallography Open Database"}, "values": {"bulk_modulus_in_GPa": 160, "shear_modulus_in_GPa": 59, "Young's_modulus_in_GPa": 158}, "notes_on_the_results": {"notes": ["The DFT code strained the relaxed crystal in r²SCAN0. Its stresses aren't corrected for its coarse k-mesh, since r²SCAN's gap is so narrow that a strain may close it.", "Elastic constants in GPa (atoms relaxed under strains of about 1%): C₁₁ = 238, C₁₂ = 121, C₄₄ = 59.9.", "A polycrystal, by Hill's mean: bulk modulus 160 GPa, shear modulus 59.2 GPa, Young's modulus 158 GPa, Poisson's ratio 0.34."]}, "run_times": {"this_calculation": ["r²SCAN0 relaxation in a fixed cell for the elastic constants, 3 runs (2 atoms, 7×7×7 k-mesh, 1 step): 8 to 34 s each on 16 vCPUs, summing to 52 s."]}}